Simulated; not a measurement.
{"material": "amorphous Ga₂₇Se₄₆Te₂₇", "family": "infrared chalcogenide glasses", "design": {"base": "Se", "second": "Te", "second_percent": 27, "third": "Ga", "third_percent": 27, "fourth": null, "fourth_percent": 0}, "nominal_atomic_percent": {"Ga": 27.0, "Se": 46.0, "Te": 27.0}, "method": "One cell of this glass, which learned potentials quenched from the melt and DFT then relaxed. One cell's values scatter about the glass's. The melts were cooled under a load, which was chosen to bring six trial glasses near their measured densities. So fast a quench leaves more disorder than a real glass has, and the composition may really crystallise or unmix. VASP then calculated the cells in r²SCAN+rVV10 at one k-point, without spin. A cell counts as relaxed if no force is over 0.15 eV/Å. A learned potential proposes how the ions follow a strain or a field, and directions in which it slides are pinned. That can leave one cell's modulus a fifth too high. The moduli are Voigt's averages, an upper bound. Neighbours are counted within 0.4 Å of the sum of their covalent radii but not across four-membered rings, and their means are over the atoms. The mean bond length averages each kind of bond's median. The formation energy is from the elements' crystals and molecules, whose runs had their own cutoff and k-meshes, with no correction. The electrons' responses are plain r²SCAN's. The spectrum is of independent electrons on a finer mesh, with the empty bands raised by HSE06's shift. Tauc's line is fitted where α is 100,000 to 400,000 per cm. The index is at 1550 nm, from that spectrum alone. The index leaves out the defects' absorption, below the Tauc gap or under 0.25 eV in r²SCAN. A nearly gapless cell's index can be a fifth from the others'.", "check_against_measurements": {"summary": "Against measurements on chalcogenide films and glasses, this method's mean error, and its root-mean-square error in a change, were: density 3% low and 4% (32 cases, and 1 with no value); Young's modulus 14% low and 20% (32 cases); index 7% high and 11% (18 cases); dielectric constant κ 4% high and 24% (8 cases, and 2 with no value); Tauc gap 22% low and 29% (27 cases). Over amorphous materials of all sorts, they were 1% high and 2% for 50 bond lengths, and 1% high and 13% for 53 coordination numbers. Between like materials the Tauc gap did no better than predicting no change. There were too few cases to judge dielectric constant κ. No formation energy or thermal conductivity was compared.", "properties": {"density": {"bar": "met", "least_change_taken_as_resolved": "10%"}, "Young's modulus": {"bar": "missed, with an error in a change of 20%, against a bar of 13% and 44% for predicting no change", "least_change_taken_as_resolved": "22%"}, "refractive index": {"bar": "missed, with an error in a change of 11%, against a bar of 3.5% and 22% for predicting no change", "least_change_taken_as_resolved": "13%"}, "mean bond length": {"bar": "missed, with an error in a change of 2.7% among films, against a bar of 2% and 22% for predicting no change", "least_change_taken_as_resolved": "4%"}, "mean coordination number": {"bar": "missed, with an error in a change of 13% (15% among films), against a bar of 10% and 69% for predicting no change", "least_change_taken_as_resolved": "17%"}}, "failed": {"Tauc gap, between like materials": "an error in a change of 29%, against a bar of 9% and 24% for predicting no change"}}, "atoms_in_the_cell": {"Ga": 28, "Se": 47, "Te": 28}, "density_g_per_cm3": 4.854, "youngs_modulus_gpa": 20.43, "mean_coordination": 2.874, "mean_bond_length_angstrom": 2.53, "formation_energy_ev_per_atom": -0.348, "bulk_modulus_gpa": 14.076, "shear_modulus_gpa": 8.119, "failures": [], "structure_from_the_learned_potential": {"cubic_cell_side_angstrom": 14.624, "positions_angstrom": {"Ga": [[5.703, 13.327, 1.229], [2.879, 8.397, 12.584], [7.88, 3.138, 12.012], [1.919, 10.592, 3.9], [7.869, 9.242, 8.139], [8.272, 4.851, 3.863], [12.725, 10.992, 7.452], [10.927, 2.136, 13.38], [13.885, 2.2, 12.657], [3.231, 10.371, 0.261], [0.807, 8.348, 1.149], [7.504, 6.125, 9.912], [6.051, 6.121, 6.644], [8.305, 1.888, 1.772], [4.408, 8.031, 9.497], [5.635, 0.816, 13.173], [8.946, 12.13, 6.337], [13.967, 5.188, 6.674], [12.437, 0.576, 1.14], [13.929, 8.556, 5.049], [12.006, 13.997, 5.107], [4.609, 3.865, 4.957], [10.297, 5.063, 10.943], [1.688, 5.084, 14.325], [11.538, 5.449, 4.551], [2.552, 5.685, 7.32], [12.279, 2.705, 5.762], [1.666, 2.946, 4.712]], "Se": [[13.386, 0.117, 3.311], [0.033, 2.793, 6.531], [6.005, 5.756, 4.203], [3.747, 1.744, 4.451], [8.115, 6.856, 7.671], [5.208, 0.462, 9.896], [2.566, 5.229, 4.921], [8.534, 3.152, 5.562], [1.343, 9.39, 5.858], [11.949, 9.154, 6.219], [13.868, 6.207, 4.417], [0.666, 4.155, 12.121], [11.171, 0.87, 6.753], [5.363, 6.307, 10.771], [12.815, 2.823, 0.149], [2.266, 8.601, 10.312], [11.977, 1.531, 11.33], [4.833, 9.689, 13.283], [6.013, 1.093, 0.955], [9.77, 4.214, 13.172], [11.764, 3.296, 3.533], [8.494, 3.86, 9.747], [2.943, 9.004, 2.278], [0.777, 0.414, 12.95], [7.28, 12.051, 14.537], [7.882, 10.052, 5.945], [13.956, 12.928, 6.531], [0.52, 6.457, 8.228], [9.635, 6.783, 4.267], [10.004, 0.593, 0.436], [13.642, 9.337, 2.602], [11.589, 4.75, 6.969], [12.428, 5.436, 10.029], [7.797, 0.771, 12.093], [10.508, 12.278, 4.523], [9.159, 7.232, 11.281], [14.533, 11.496, 2.868], [3.489, 6.459, 13.797], [7.191, 13.844, 6.645], [4.169, 7.529, 7.102], [13.824, 10.33, 9.479], [3.347, 3.793, 8.55], [8.368, 4.23, 1.581], [11.422, 11.133, 14.594], [14.493, 6.202, 0.792], [1.088, 9.745, 13.79], [6.208, 4.245, 13.279]], "Te": [[6.848, 8.713, 1.94], [8.678, 11.109, 11.823], [13.444, 14.347, 8.653], [10.525, 12.225, 8.488], [3.257, 0.151, 8.294], [9.222, 9.698, 2.699], [14.62, 12.532, 10.461], [4.268, 2.889, 12.383], [0.464, 2.784, 2.454], [4.783, 11.249, 7.018], [9.992, 9.697, 9.744], [3.201, 13.028, 0.453], [13.715, 13.484, 14.121], [7.648, 7.826, 14.008], [7.633, 14.389, 9.096], [7.691, 1.122, 4.221], [8.85, 12.391, 1.939], [2.78, 3.139, 1.034], [6.038, 12.401, 3.599], [5.643, 3.594, 7.415], [3.375, 12.677, 4.578], [10.203, 7.255, 0.379], [11.824, 8.824, 13.529], [13.494, 5.997, 12.29], [4.261, 13.329, 12.466], [2.668, 12.117, 8.659], [11.014, 12.527, 12.498], [5.892, 10.243, 9.513]]}}, "structure_relaxed_by_dft": {"cubic_cell_side_angstrom": 14.674, "positions_angstrom": {"Ga": [[5.832, 13.283, 1.206], [2.906, 8.474, 12.581], [7.8, 3.171, 12.091], [2.129, 10.567, 3.902], [7.968, 9.132, 8.09], [8.333, 4.818, 3.887], [12.774, 11.032, 7.478], [10.899, 2.316, 13.463], [13.861, 2.35, 12.734], [3.31, 10.38, 0.279], [0.868, 8.42, 1.12], [7.395, 6.064, 9.901], [6.096, 6.113, 6.654], [8.315, 1.822, 1.856], [4.437, 8.099, 9.481], [5.679, 0.733, 13.341], [8.985, 11.911, 6.357], [14.095, 5.244, 6.689], [12.372, 0.749, 1.194], [14.097, 8.621, 5.064], [11.989, 14.038, 5.164], [4.653, 3.901, 4.932], [10.2, 5.198, 11.015], [1.481, 5.229, 14.154], [11.675, 5.433, 4.59], [2.584, 5.754, 7.31], [12.441, 2.702, 5.853], [1.727, 2.972, 4.689]], "Se": [[13.305, 0.041, 3.3], [0.142, 2.829, 6.556], [6.091, 5.799, 4.221], [3.794, 1.786, 4.35], [8.181, 6.731, 7.694], [5.037, 0.551, 10.012], [2.62, 5.262, 4.901], [8.576, 3.156, 5.607], [1.496, 9.403, 5.859], [12.105, 9.162, 6.223], [13.983, 6.26, 4.415], [0.522, 4.293, 12.06], [11.251, 0.897, 6.855], [5.238, 6.28, 10.723], [12.775, 2.984, 0.183], [2.321, 8.761, 10.31], [11.944, 1.692, 11.424], [4.927, 9.751, 13.285], [6.037, 1.028, 1.067], [9.666, 4.369, 13.256], [12.017, 3.269, 3.586], [8.466, 3.841, 9.838], [3.064, 8.939, 2.24], [0.718, 0.549, 13.043], [7.451, 12.173, 14.486], [8.12, 9.793, 5.842], [13.937, 13.01, 6.577], [0.569, 6.541, 8.241], [9.764, 6.728, 4.178], [9.988, 0.67, 0.393], [13.833, 9.469, 2.626], [11.726, 4.777, 7.0], [12.284, 5.79, 10.122], [7.763, 0.783, 12.13], [10.479, 12.328, 4.545], [8.915, 7.302, 11.325], [0.174, 11.578, 2.885], [3.402, 6.508, 13.777], [6.736, 13.332, 6.91], [4.246, 7.588, 7.08], [13.822, 10.4, 9.551], [3.34, 3.844, 8.532], [8.239, 4.149, 1.629], [12.232, 10.653, 14.31], [14.447, 6.355, 0.738], [1.187, 9.847, 13.826], [6.071, 4.295, 13.289]], "Te": [[6.783, 8.972, 1.987], [8.922, 11.11, 11.92], [13.319, 14.412, 8.691], [10.483, 12.152, 8.501], [3.147, 0.113, 8.376], [9.422, 9.661, 2.33], [0.082, 12.59, 10.438], [4.106, 2.805, 12.804], [0.477, 2.884, 2.415], [4.957, 11.347, 7.066], [10.044, 9.58, 9.734], [3.281, 12.999, 0.599], [13.852, 13.724, 14.411], [7.147, 8.003, 14.076], [7.351, 14.12, 9.309], [8.197, 0.963, 4.325], [9.082, 12.46, 1.79], [2.755, 3.489, 1.001], [6.388, 12.303, 3.534], [5.622, 3.587, 7.404], [3.693, 12.64, 4.503], [9.79, 7.267, 0.486], [11.366, 8.577, 13.206], [13.342, 6.254, 12.439], [4.117, 13.461, 12.577], [2.569, 12.177, 8.938], [11.18, 12.489, 12.682], [6.08, 10.224, 9.545]]}}, "run_times": ["melt and quench on a learned NEP in LAMMPS, and an anneal on PET-MAD-S 1.6, 6 runs (97 to 103 atoms): 939 to 1,450 s each on 4 vCPUs (AMD EPYC).", "r²SCAN+rVV10 relaxation in VASP, 6 runs (97 to 103 atoms): 587 to 1,543 s each on 16 vCPUs (AMD EPYC, Intel Xeon).", "r²SCAN response to a field in VASP, with no result, 3 runs: 103 to 113 s each on 16 vCPUs (AMD EPYC).", "r²SCAN+rVV10 elastic constants in VASP, 6 runs (97 to 103 atoms): 698 to 1,770 s each on 16 vCPUs (AMD EPYC, Intel Xeon).", "HSE06 levels in VASP, 4 runs (97 to 103 atoms): 261 to 374 s each on 16 vCPUs (AMD EPYC).", "r²SCAN optical spectrum in VASP, 4 runs (97 to 103 atoms): 494 to 802 s each on 16 vCPUs (AMD EPYC).", "r²SCAN response to a field in VASP (97 atoms): 2,342 s on 16 vCPUs (AMD EPYC).", "r²SCAN+rVV10 force constants in VASP (97 atoms): 839 s on 16 vCPUs (AMD EPYC)."]}